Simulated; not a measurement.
{"material": "amorphous Al₆₂Y₃₈ oxynitride with 25% N", "family": "amorphous high-κ oxides", "design": {"base": "Al", "second": "Y", "second_percent": 38, "third": null, "third_percent": 0, "fourth": null, "fourth_percent": 0, "nitrogen": 25}, "nominal_atomic_percent": {"Al": 26.57, "N": 14.29, "O": 42.86, "Y": 16.29}, "method": "One cell of this glass, which learned potentials quenched from the melt and DFT then relaxed. One cell's values scatter about the glass's. Springs kept the hot anions from pairing. So fast a quench leaves more disorder than a real glass has, and the composition may really crystallise or unmix. VASP then calculated the cells in r²SCAN+rVV10 at one k-point, without spin. A cell counts as relaxed if no force is over 0.15 eV/Å. A learned potential proposes how the ions follow a strain or a field, and directions in which it slides are pinned. That can leave one cell's modulus a fifth too high. The moduli are Voigt's averages, an upper bound. Neighbours are counted within 1.32 times the cation's usual distance to its three nearest anions, and their means are over the cations. The mean bond length averages each kind of bond's median. The formation energy is from the elements' crystals and molecules, whose runs had their own cutoff and k-meshes, with no correction. The electrons' responses are plain r²SCAN's. The spectrum is of independent electrons on a finer mesh, with the empty bands raised by HSE06's shift. Tauc's line is fitted where α is 30,000 to 200,000 per cm, and no gap is given where it ends well below the cells' lowest transitions. The index is at 633 nm, from ε∞ in a finite field, with that spectrum's dispersion.", "check_against_measurements": {"summary": "Against measurements on dense films and bulk glasses of oxides and oxynitrides, this method's mean error, and its root-mean-square error in a change, were: density 1% low and 5% (45 cases); Young's modulus 18% low and 21% (29 cases); index 1% high and 3% (34 cases); dielectric constant κ 3% low and 37% (76 cases); Tauc gap 13% low and 23% (31 cases, and 1 with no value). Over amorphous materials of all sorts, they were 1% high and 2% for 50 bond lengths, and 1% high and 13% for 53 coordination numbers. No formation energy or thermal conductivity was compared.", "properties": {"density": {"bar": "met", "least_change_taken_as_resolved": "12%"}, "Young's modulus": {"bar": "missed, with an error in a change of 21% (23% among films), against a bar of 11% and 64% for predicting no change", "least_change_taken_as_resolved": "26%"}, "refractive index": {"bar": "missed, with an error in a change of 4.1% among films, against a bar of 3.5% and 19% for predicting no change", "least_change_taken_as_resolved": "7%"}, "dielectric constant κ": {"bar": "missed, with an error in a change of 37% (45% among films), against a bar of 15% and 90% for predicting no change", "least_change_taken_as_resolved": "57%"}, "Tauc gap": {"bar": "missed, with an error in a change of 23%, against a bar of 9% and 39% for predicting no change", "least_change_taken_as_resolved": "26%"}, "mean bond length": {"bar": "missed, with an error in a change of 2.7% among films, against a bar of 2% and 22% for predicting no change", "least_change_taken_as_resolved": "4%"}, "mean coordination number": {"bar": "missed, with an error in a change of 13% (15% among films), against a bar of 10% and 69% for predicting no change", "least_change_taken_as_resolved": "17%"}}}, "atoms_in_the_cell": {"Al": 26, "N": 14, "O": 42, "Y": 16}, "density_g_per_cm3": 4.096, "youngs_modulus_gpa": 124.075, "mean_coordination": 5.167, "mean_bond_length_angstrom": 2.072, "formation_energy_ev_per_atom": -2.906, "static_dielectric_constant": 15.401, "refractive_index": 1.956, "tauc_gap_ev": 4.33, "bulk_modulus_gpa": 105.729, "shear_modulus_gpa": 47.56, "electronic_dielectric_constant": 3.707, "hse06_gap_between_levels_at_gamma_ev": 4.042, "failures": [], "structure_from_the_learned_potential": {"cubic_cell_side_angstrom": 10.674, "positions_angstrom": {"Al": [[0.384, 3.12, 3.847], [1.602, 7.897, 8.295], [6.25, 3.042, 1.205], [4.66, 6.733, 8.767], [9.959, 3.761, 9.436], [9.965, 10.166, 6.315], [4.354, 9.246, 7.701], [9.122, 6.386, 0.179], [9.045, 6.517, 8.251], [1.421, 9.461, 0.656], [1.931, 5.148, 7.989], [0.248, 1.905, 1.174], [3.797, 7.869, 2.503], [8.045, 7.585, 5.232], [6.704, 0.654, 6.314], [8.408, 4.479, 4.805], [5.6, 9.322, 4.732], [4.521, 9.756, 10.384], [6.438, 0.217, 2.394], [7.026, 4.559, 9.906], [2.702, 3.405, 6.317], [7.891, 1.317, 9.417], [1.835, 6.543, 0.349], [0.683, 4.505, 1.531], [9.185, 10.393, 1.161], [9.795, 9.172, 9.621]], "N": [[2.066, 5.306, 6.163], [1.371, 2.733, 2.339], [0.116, 6.132, 0.829], [10.413, 9.105, 1.196], [8.458, 10.434, 10.18], [5.284, 8.414, 9.309], [5.561, 5.133, 9.049], [5.689, 9.691, 6.531], [8.728, 5.096, 9.483], [6.639, 4.507, 4.513], [6.415, 0.251, 4.266], [8.631, 7.712, 9.649], [2.626, 6.46, 9.266], [2.6, 8.926, 7.118]], "O": [[0.179, 6.789, 7.842], [3.939, 6.328, 3.442], [9.565, 9.365, 7.831], [7.966, 7.066, 6.931], [8.866, 6.255, 4.288], [2.43, 5.027, 1.131], [2.264, 7.84, 1.49], [0.576, 4.883, 3.394], [1.101, 7.581, 4.432], [4.015, 3.767, 5.159], [6.527, 7.821, 4.395], [5.97, 2.312, 6.397], [5.295, 7.704, 1.614], [3.444, 2.185, 10.082], [3.556, 1.274, 3.726], [8.199, 6.919, 1.628], [3.976, 8.949, 3.969], [9.259, 4.567, 6.369], [6.734, 2.652, 10.138], [1.112, 0.718, 0.246], [6.738, 4.702, 1.012], [7.865, 9.855, 2.233], [8.547, 0.785, 6.182], [3.058, 1.652, 6.955], [4.554, 3.258, 1.792], [3.42, 3.978, 7.944], [9.589, 1.196, 1.974], [6.859, 1.923, 2.335], [5.609, 10.509, 0.889], [6.795, 0.666, 8.209], [1.301, 2.742, 5.314], [1.024, 9.062, 9.547], [0.138, 0.123, 4.75], [9.033, 9.016, 5.166], [0.514, 0.628, 7.175], [10.442, 3.401, 0.402], [0.703, 3.885, 8.399], [9.18, 2.325, 8.78], [4.663, 6.813, 6.979], [3.112, 9.994, 0.706], [4.051, 10.619, 8.878], [9.356, 2.936, 4.32]], "Y": [[7.356, 9.048, 8.071], [1.914, 0.627, 8.776], [4.858, 1.915, 8.307], [5.488, 2.404, 4.206], [2.217, 0.391, 5.298], [5.517, 4.832, 6.515], [3.162, 1.406, 1.579], [8.815, 0.522, 3.948], [7.037, 8.488, 0.569], [10.031, 2.488, 6.704], [3.081, 7.341, 5.437], [2.958, 4.437, 3.354], [6.454, 6.122, 2.881], [3.795, 4.264, 10.257], [10.389, 7.471, 2.7], [0.124, 6.098, 5.65]]}}, "structure_relaxed_by_dft": {"cubic_cell_side_angstrom": 10.665, "positions_angstrom": {"Al": [[0.387, 3.127, 3.841], [1.604, 7.893, 8.293], [6.255, 3.036, 1.215], [4.66, 6.716, 8.746], [9.95, 3.751, 9.426], [9.954, 10.163, 6.313], [4.349, 9.241, 7.704], [9.108, 6.371, 0.177], [9.04, 6.505, 8.245], [1.412, 9.448, 0.658], [1.917, 5.147, 7.984], [0.252, 1.908, 1.182], [3.79, 7.864, 2.499], [8.037, 7.581, 5.224], [6.692, 0.653, 6.299], [8.405, 4.48, 4.789], [5.588, 9.311, 4.737], [4.517, 9.747, 10.386], [6.43, 0.217, 2.403], [7.024, 4.551, 9.906], [2.702, 3.415, 6.31], [7.877, 1.317, 9.413], [1.833, 6.533, 0.342], [0.684, 4.499, 1.527], [9.172, 10.39, 1.16], [9.791, 9.162, 9.614]], "N": [[2.061, 5.307, 6.159], [1.377, 2.741, 2.338], [0.116, 6.116, 0.804], [10.396, 9.097, 1.198], [8.45, 10.422, 10.166], [5.271, 8.403, 9.297], [5.571, 5.124, 9.035], [5.67, 9.7, 6.531], [8.719, 5.086, 9.472], [6.632, 4.499, 4.492], [6.408, 0.248, 4.274], [8.629, 7.7, 9.639], [2.632, 6.452, 9.256], [2.606, 8.909, 7.115]], "O": [[0.191, 6.771, 7.854], [3.94, 6.316, 3.425], [9.576, 9.347, 7.824], [7.964, 7.058, 6.922], [8.857, 6.253, 4.286], [2.428, 5.021, 1.124], [2.261, 7.823, 1.491], [0.566, 4.891, 3.381], [1.108, 7.577, 4.434], [4.014, 3.775, 5.157], [6.516, 7.816, 4.398], [5.97, 2.319, 6.389], [5.286, 7.708, 1.603], [3.429, 2.18, 10.076], [3.549, 1.285, 3.719], [8.193, 6.909, 1.628], [3.973, 8.945, 3.958], [9.232, 4.567, 6.37], [6.732, 2.641, 10.145], [1.107, 0.712, 0.254], [6.728, 4.699, 1.019], [7.852, 9.848, 2.231], [8.531, 0.784, 6.185], [3.056, 1.659, 6.95], [4.556, 3.253, 1.793], [3.411, 3.976, 7.941], [9.583, 1.197, 1.973], [6.863, 1.92, 2.346], [5.593, 10.525, 0.899], [6.78, 0.673, 8.203], [1.303, 2.758, 5.309], [1.025, 9.046, 9.547], [0.133, 0.141, 4.745], [9.021, 9.015, 5.168], [0.516, 0.635, 7.165], [10.447, 3.395, 0.392], [0.701, 3.876, 8.385], [9.163, 2.323, 8.764], [4.673, 6.784, 6.959], [3.103, 9.977, 0.708], [4.04, 10.609, 8.881], [9.355, 2.942, 4.319]], "Y": [[7.356, 9.047, 8.063], [1.911, 0.648, 8.778], [4.845, 1.911, 8.292], [5.482, 2.411, 4.201], [2.211, 0.393, 5.306], [5.545, 4.813, 6.502], [3.166, 1.398, 1.572], [8.804, 0.526, 3.944], [7.04, 8.478, 0.562], [10.018, 2.488, 6.692], [3.09, 7.315, 5.429], [2.966, 4.415, 3.333], [6.444, 6.119, 2.875], [3.795, 4.26, 10.241], [10.382, 7.449, 2.694], [0.119, 6.106, 5.655]]}}, "run_times": ["melt and quench on the learned potential PET-MAD-S 1.6 (with VASP's single points, to correct its pressure), 6 runs (98 atoms): 4,514 to 5,717 s each on 4 vCPUs (AMD EPYC).", "r²SCAN+rVV10 relaxation in VASP, 6 runs (98 atoms): 278 to 652 s each on 16 vCPUs (AMD EPYC).", "r²SCAN response to a field in VASP, 4 runs (98 atoms): 644 to 2,643 s each on 16 vCPUs (AMD EPYC, Intel Xeon).", "r²SCAN+rVV10 force constants in VASP, 4 runs (98 atoms): 417 to 666 s each on 16 vCPUs (AMD EPYC, Intel Xeon).", "r²SCAN+rVV10 elastic constants in VASP, 6 runs (98 atoms): 696 to 987 s each on 16 vCPUs (AMD EPYC).", "HSE06 levels in VASP, 4 runs (98 atoms): 194 to 229 s each on 16 vCPUs (AMD EPYC).", "r²SCAN optical spectrum in VASP, 4 runs (98 atoms): 600 to 851 s each on 16 vCPUs (AMD EPYC, Intel Xeon)."]}